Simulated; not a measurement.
{"formula": "SmRu2Si2", "space_group": "I4/mmm", "property": "electric field gradients and quadrupole couplings", "method": {"name": "r²SCAN", "program": "our DFT code", "known_error": "In our tests on 74 crystals, 83 quadrupole couplings of various elements lay typically 10% from the measured ones, and within 25% four times in five, though small ones can be far off."}, "notes": ["The gradients are for atoms at rest. Vzz is the tensor's principal value of largest size. A coupling is the size of eQVzz/h, for the isotope's tabulated quadrupole moment Q (Stone, IAEA, INDC(NDS)-0833, 2021).", "In our tests on five metals of lanthanides with 4f in the core, each relaxed in both codes, our DFT code's and VASP's gradients at atoms other than the lanthanide and Pt differed by up to a quarter, and small ones and their asymmetries by more.", "Any hyperfine field from the 4f moments of Sm is left out.", "The remaining notes are on the crystal's structure and ground state.", "Sm is calculated as trivalent, with its 4f electrons held in the core, so their moment and levels are left out. Its PAW file is pslibrary's, regenerated with an added f projector that was set by agreement with VASP."], "caution": "Some of these results are doubtful; see the notes after them.", "values": {"sites": {"Sm": {"Vzz_1e21_V_per_m2": null}, "Ru": {"Vzz_1e21_V_per_m2": 5.99, "asymmetry": 0.0, "Vzz_axis": "along c", "isotope": "101Ru", "quadrupole_coupling_size_MHz": 66.7, "highest_NQR_line_MHz": 20.0}, "Si": {"Vzz_1e21_V_per_m2": 2.69, "asymmetry": 0.0}}}, "structure": {"cell": {"a": 4.184, "c": 9.678}, "sites": [["Sm", "2a", 0, 0, 0], ["Ru", "4d", 0, 0.5, 0.25], ["Si", "4e", 0, 0, 0.3649]], "relaxed_in": "r²SCAN", "starting_structure": "a calculated one from the Materials Project"}, "ground_state": {"method": "r²SCAN", "program": "our DFT code", "energy_above_hull_meV_per_atom": 0, "magnetic_order_without_4f_moments": "none"}, "notes_on_the_results": {"notes": ["In 10²¹ V/m², Vzz comes out as −18.2 (asymmetry 0.00) at Sm. That isn't given as a value, since the 4f electrons are frozen as a round shell, which leaves out their own gradient.", "By Löwdin's projections, Ru's d orbitals hold 7.55 electrons, and dxy + dx²−y² − (dxz + dyz)/2 − dz² is −0.17, with z along the axis of Vzz. These counts move charge from anions to cations, so they compare only between sites with like neighbours, and to about 0.03 electron. A positive imbalance makes Vzz more positive, but uneven p orbitals, which aren't counted, often outweigh it.", "At Si, a coarser mesh of k-points may change the gradient by up to a quarter, or by 0.04 × 10²¹ V/m² where it is small."]}, "run_times": {"this_property": ["Our DFT code, r²SCAN single point with electric field gradients, 2 runs (5 atoms): 12 s (2,025 k-points) and 19 s (4,800 k-points) on 4 vCPUs (AMD EPYC).", "Our DFT code, r²SCAN single point (5 atoms, 1,125 k-points): 9 s on 4 vCPUs (AMD EPYC).", "Together these used 2.7 vCPU-minutes."]}}